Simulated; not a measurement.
{"defect": "a vacancy of O", "place": "2.0 Å into the amorphous HfO₂ from interface 1, monolayer WSe₂ under amorphous HfO₂", "stack": "amorphous HfO₂ on monolayer WSe₂", "series": ["the O vacancy in a stack of amorphous HfO₂ on monolayer WSe₂, by its depth at interface 1, monolayer WSe₂ under amorphous HfO₂"], "model": "The clean cell has 210 atoms and is 13.2 × 11.4 Å in the plane. It repeats 6 Å of monolayer WSe₂ and 14 Å of amorphous HfO₂, with no vacuum. The periodic stack alternates unstrained monolayer WSe₂ with amorphous HfO₂, whose outermost O atoms are 12 Å apart, across van der Waals gaps. Two Se atoms have weak bonds, of 3.2 and 3.3 Å, to exposed Hf. The oxide's faces have 2.7 hydroxyl groups per nm². The oxide was melted and quenched alone, between flat walls, on the learned potential NEP89, and then annealed on the learned potential PET-MAD, while a restraint kept the film from polarising along the normal. This one was chosen from 8 that r²SCAN+rVV10 relaxed, by their energies, gaps, built-in fields and odd coordinations. r²SCAN+rVV10 aged it by keeping whichever of 126 local disturbances lowered it, and relaxed its atoms and its period. It is one model of many possible local structures.", "method": "Plane-wave PAW DFT in our DFT code, with waves that fade out about a cutoff of 510 eV and end at 561, the one k-point (¼, ¼, ¼) and 0.01 eV of Gaussian smearing. The meta-GGA r²SCAN and the screened hybrid HSE06 each relaxed all the atoms, at a fixed lattice. In this stack r²SCAN has rVV10 and HSE06 has D3(BJ), and the others have no dispersion. In the model that corrects for periodic images, the sheet has its bulk crystal's permittivities over one layer's spacing, and a further 0.6 Å of vacuum, with smoothed edges, parts it from the insulator on each side. That width was fitted to the far atoms' potentials in 58 charged states of such stacks with glasses, and in five with h-BN. The learned potential PET-MAD, which knows no charge, relaxed 36 starts near this site and proposed 7 forms. Rough neutral single points, and then the relaxed states' orbitals, suggested which charges could be stable with the Fermi level between about -1.6 and 3.2 eV on HSE06's scale below. No charge past ±4 was tried, nor past ±2 in a cell that differs from the clean one only by an O atom or an added H. r²SCAN relaxed the likeliest forms, and some that were built by rule, with the charge +2, +1 or 0. In each charge that it held, it also relaxed any new form among the lowest two that another learned potential found from those forms and 32 or more distortions. That search had two rounds, whose starts and forms are counted together, repeats included. The second had more and other distortions, and handed up to twice as many forms to r²SCAN. HSE06 relaxed the lowest of them and further starts, with the charge +2, +1 or 0. Each charge's lowest state was then solved again, in every functional, with a free spin and a search for lower electronic states. A charge counts only if it stays at the defect. Its periodic images are removed by this study's own solution of Komsa and Pasquarello's model, with a Gaussian charge and a fitted dipole between layers of calculated permittivity, lined up at the far atoms. As a check, HSE06 relaxed each state again in a cell of twice the area, without that search. A layer's band edges are calculated apart, in the same functional on a k-mesh, and lined up by the potential at its inner atoms. They are the bulk material's, and lack a thin layer's confinement, though a monolayer's are those of the lone sheet. A crystal's have r²SCAN's shift from spin–orbit coupling, which nothing else has, and a glass's lie in the tails of its bands. No energy has vibrations or temperature.", "known_errors": "Against 10 measured levels of dangling bonds at Si and SiC under SiO₂, HSE06 was 0.58 eV off on average (28% of the gap). That failed our check, as it did no better between like cases than predicting no change. On Si its +1/0 levels were on average 0.31 eV too low (28%), and its 0/−1 levels 0.13 eV too high (12%). On SiC those of a C adatom over a second-layer C, which may not be the measured centre, were 2.01 eV too high (62%). Against 46 measured levels of main-group defects in bulk crystals, placed in the middle of such stacks' channels, HSE06 gave a value for 43, and was 0.13 eV off on average (7% of the gap). That missed our marks, but beat predicting no change between like cases. Against 24 measured levels of transition metals placed likewise, HSE06 was 0.18 eV off on average (13% of the gap). That passed our check. Against 9 measured levels in insulators, which are less surely assigned, HSE06 gave a value for 7, and was 0.54 eV off on average (8% of the insulator's calculated gap), mostly too low. That missed our marks, but beat predicting no change between like cases. Against 36 measured valence offsets at insulators, HSE06 was 0.73 eV off on average (36% of their size), mostly too low. That missed our marks, but beat predicting no change between like cases. HSE06's isotropic hyperfine couplings were a median of 22% from 9 measured ones. That missed our marks, but beat predicting no change between like cases. A 4×4 k-mesh moved r²SCAN's formation energies of seven defects by up to 0.03 eV (about 1%) in a stack on Si that is 12 Å wide, and a Si vacancy's by 0.18 eV (about 5%) in one of 11 Å. The search for forms had one round unless the method says two, and it can miss a lower one, above all in a glass. After one round, a harder search put some charge over 0.1 eV lower in r²SCAN in 18 of 70 random defects, by 0.55 eV on average (19% of those formation energies) and up to 1.3. After two, a third round did so in 8 of 50 others, by 0.47 eV on average (23% of those formation energies) and up to 1.0. A state with fewer than two unpaired electrons had our DFT code's light search for lower electronic states, and its standard one lowered none of 180 such states. In 139 defects, VASP's r²SCAN levels on the same structures differed by 0.02 eV on average (0.8% of the first layer's HSE06 gap).", "notes": ["In HSE06's charge +2 a neighbouring O has moved into the vacant site and left its own, which makes another defect. So a level between such a charge and another joins two different defects.", "In HSE06 these atoms have left their sites in the clean stack, by up to 1.5 Å: in charge +2, O162. The energies and levels of such a charge include that rearrangement.", "No vacancy was annealed. An ionic glass can close up around an ionised one, so charge +2 may reach lower forms, which would raise its levels. In two bulk cells of amorphous IGZO, anneals gained 0.5 to 0.9 eV, though much of that may have been the glass's own ageing.", "The defect may have further levels in its own layer's wider gap, since a charge whose orbital lies in the bands of monolayer WSe₂ can't be kept on it here.", "At a level outside the gap of monolayer WSe₂, one of the two charges would in time give its carrier to those bands. It stays at the defect here, since this thin cell's gap is wider or its own atoms hold it.", "In the cell of twice the area, the stack rearranged far from the defect in charge +2, so that gives no check."], "conventions": "Edges, levels and orbitals count from each functional's own valence edge of monolayer WSe₂, where that layer comes nearest to the defect. A formation energy has the Fermi level there, and exchanges atoms with O₂ molecules. Atoms keep their numbers in the clean stack. The near atoms' places count from the defect's centre, with z across the layers. Each is at its periodic image nearest that, so a bond may cross the cell's edge. An IAO charge is an atom's charge in our DFT code's intrinsic atomic orbitals. A distortion leaves out any shift of the whole sheet against the film.", "the_site_in_the_clean_stack_in_HSE06": {"atoms": [{"atom": "O132", "bonds_angstrom": ["Hf 2.073", "Hf 2.117", "Hf 2.251"], "bond_angles_degrees": [90.9, 100.2, 148.7], "iao_charge": -0.81}], "distances_between_its_neighbours_angstrom": [3.11, 3.21, 4.16]}, "band_edges_eV": {"HSE06": {"monolayer WSe₂": {"valence": 0.0, "conduction": 1.75}, "amorphous HfO₂": {"valence": -2.36, "conduction": 3.2}}, "HISS": {"monolayer WSe₂": {"valence": 0.0, "conduction": 1.82}, "amorphous HfO₂": {"valence": -2.89, "conduction": 3.46}}, "TASK": {"monolayer WSe₂": {"valence": 0.0, "conduction": 1.49}, "amorphous HfO₂": {"valence": -1.87, "conduction": 3.45}}, "r²SCAN": {"monolayer WSe₂": {"valence": 0.0, "conduction": 1.41}, "amorphous HfO₂": {"valence": -1.81, "conduction": 2.61}}}, "lowest held charges as the Fermi level rises through the gap of monolayer WSe₂": {"HSE06": ["+2"], "HISS": ["+2"], "TASK": ["+2"], "r²SCAN": ["+2"]}, "charge_transition_levels": [{"charges": "+2/+1", "against monolayer WSe₂": {"over the conduction edge": ["HSE06", "HISS", "TASK", "r²SCAN"]}, "in_HSE06": {"both_charges_can_be_the_lowest": false, "note": "The two charges differ in their bonds, so the distortion and any relaxation energy include that rebonding, which may have a barrier.", "from the edges of monolayer WSe₂, eV": {"under_conduction": -0.33}, "from the edges of amorphous HfO₂, eV": {"over_valence": 4.44, "under_conduction": 1.12}, "at the fixed atoms of charge +1": {"vertical_level_eV": 0.17, "relaxation_energy_eV": 1.91}}}, {"charges": "+2/0", "eV": {"HSE06": 1.84, "HISS": 1.94, "TASK": 2.02, "r²SCAN": 1.52}, "against monolayer WSe₂": {"over the conduction edge": ["HSE06", "HISS", "TASK", "r²SCAN"]}, "in_HSE06": {"both_charges_can_be_the_lowest": true, "note": "The two charges differ in their bonds, so the distortion and any relaxation energy include that rebonding, which may have a barrier.", "from the edges of monolayer WSe₂, eV": {"over_valence": 1.84, "under_conduction": -0.09}, "from the edges of amorphous HfO₂, eV": {"over_valence": 4.2, "under_conduction": 1.36}}}, {"charges": "+1/0", "eV": {"HSE06": 1.61, "HISS": 1.72, "TASK": 1.75, "r²SCAN": 1.39}, "against monolayer WSe₂": {"in the gap": ["HSE06", "HISS", "r²SCAN"], "over the conduction edge": ["TASK"]}, "in_HSE06": {"both_charges_can_be_the_lowest": false, "mass_weighted_distortion_angstrom_root_u": 8.5, "note": "The two charges differ in their bonds, so the distortion and any relaxation energy include that rebonding, which may have a barrier.", "from the edges of monolayer WSe₂, eV": {"over_valence": 1.61, "under_conduction": 0.14}, "from the edges of amorphous HfO₂, eV": {"over_valence": 3.96, "under_conduction": 1.59}, "at the fixed atoms of charge 0": {"vertical_level_eV": 0.66, "relaxation_energy_eV": 0.94}, "eV in a cell of twice the area": 1.63}}], "charge_states": [{"charge": "+2", "formation_energy_eV": {"r²SCAN": 3.83}, "in_HSE06": {"net_spin_moment_mu_B": 0, "atoms": [{"atom": "Hf94", "bonds_angstrom": {"O185": 1.943, "O150": 1.953, "O136": 1.978, "O128": 2.02, "Se7": 3.169}, "iao_charge": 1.5, "iao_charge_in_the_clean_stack": 1.53}, {"atom": "Hf73", "bonds_angstrom": {"O185": 1.991, "O193": 2.036, "O197": 2.049, "O173": 2.064, "O157": 2.073, "O162": 2.434}, "iao_charge": 1.52, "iao_charge_in_the_clean_stack": 1.49}, {"atom": "Hf87", "bonds_angstrom": {"O107": 1.928, "O110": 2.066, "O176": 2.104, "O161": 2.182, "O197": 2.205, "O157": 2.263}, "iao_charge": 1.54, "iao_charge_in_the_clean_stack": 1.54}, {"atom": "Hf51", "bonds_angstrom": {"O195": 1.921, "O174": 2.068, "O189": 2.076, "O106": 2.121, "O140": 2.278, "O139": 2.336, "O126": 2.511}, "iao_charge": 1.57, "iao_charge_in_the_clean_stack": 1.57}, {"atom": "O122", "bonds_angstrom": {"Hf68": 1.944, "Hf86": 1.951}, "bond_angles_degrees": [111.3], "iao_charge": -0.72, "iao_charge_in_the_clean_stack": -0.77}, {"atom": "Hf62", "bonds_angstrom": {"O112": 1.979, "O166": 1.983, "O183": 2.052, "O138": 2.085, "O199": 2.152}, "iao_charge": 1.62, "iao_charge_in_the_clean_stack": 1.61}, {"atom": "O178", "bonds_angstrom": {"Hf67": 2.109, "Hf95": 2.156, "Hf65": 2.177}, "bond_angles_degrees": [93.1, 93.5, 136.5], "iao_charge": -0.82, "iao_charge_in_the_clean_stack": -0.86}, {"atom": "Hf64", "bonds_angstrom": {"O162": 1.99, "O188": 2.115, "O141": 2.121, "O159": 2.18, "O193": 2.182, "O194": 2.27}, "iao_charge": 1.65, "iao_charge_in_the_clean_stack": 1.61}], "distances_across_the_defect_angstrom": {"Hf73–Hf87": 3.23, "Hf94–Hf73": 3.52, "Hf94–Hf87": 4.57}, "new_bonds_angstrom": {"Hf64–O194": 2.27, "Hf72–O199": 2.59, "Hf73–O162": 2.43, "Hf91–O163": 2.54}, "broken_bonds_angstrom": {"Hf51–O122": 3.51, "Hf62–O178": 3.16, "Hf64–O101": 2.84, "Hf64–O109": 2.98, "Hf65–O183": 2.93, "Hf68–O185": 4.14, "Hf80–O194": 3.69, "Hf86–O162": 3.92}, "largest_move_of_a_host_atom_angstrom": {"within 5 Å": 1.83, "beyond": 0.98}, "included_correction_for_periodic_images_eV": 0.18, "near_atoms_angstrom": {"O185": [-0.58, -0.59, -0.19], "Hf73": [-0.22, -1.65, 1.46], "Hf94": [-2.18, -0.6], "Hf87": [2.04, 0.64, 1.14], "O157": [0.28, 0.1, 2.45], "O176": [0.78, 2.32, 1.14], "O197": [1.82, -1.54, 1.43], "O136": [-2.17, 1.41, 1.12], "O107": [3.0, 1.0, -0.5], "Hf58": [-0.8, 1.99, 2.54], "O150": [-2.47, 2.25, -1.26], "Se18": [0.72, -0.65, -3.59], "O162": [-2.12, 0.8], "O128": [-3.85, -0.58, -0.07], "O193": [0.23, -3.63, 1.57], "O173": [-0.96, -2.25, 3.29], "O152": [-1.69, 0.56, 3.86], "O110": [3.79, -0.08, 1.97], "O161": [3.3, 2.23, 1.94], "Se7": [-2.57, -0.63, -3.56], "Hf68": [-4.13, -2.45, 0.87], "O159": [0.29, -4.92, -0.4], "Hf64": [-1.44, -4.88, 0.93], "O188": [-1.85, 5.08], "O174": [3.79, -4.21, 0.44], "O195": [5.35, -0.69], "O122": [-4.42, -3.85, -0.44], "O141": [-1.57, -4.86, 3.04], "O189": [5.08, -2.19, 2.56], "O126": [-5.96, -1.4, 1.25], "Hf51": [5.57, -3.23, 0.83], "O194": [-3.4, 5.53, 1.44], "O140": [-5.65, -3.79, 1.82], "O199": [3.98, -3.2, 5.06], "O139": [5.21, -4.78, 2.54], "Hf86": [-5.16, -5.45, 0.38], "O106": [6.11, -5.1, -0.01], "O138": [-6.5, -3.2, 4.51], "O183": [4.1, -2.39, 7.4], "Hf62": [5.71, -3.1, 6.34], "O112": [6.57, -1.43, 6.95], "O166": [-6.18, -4.29, 7.24], "Hf65": [2.82, -4.0, 9.48], "O178": [4.71, -4.84, 8.78], "Hf67": [4.34, 4.72, 9.68], "Hf95": [-6.43, -4.8, 9.41]}}, "higher_forms_without_the_electronic_search": {"r²SCAN": [{"eV_higher": 0.69, "net_spin_moment_mu_B": 0, "new_bonds_angstrom": {"Hf64–O194": 2.77, "Hf72–O199": 2.55}, "broken_bonds_angstrom": {"Hf62–O178": 2.88, "Hf80–O194": 3.06, "Hf84–O157": 3.07}}]}}, {"charge": "+1", "formation_energy_eV": {"HSE06": 5.1, "HISS": 5.17, "r²SCAN": 5.47}, "in_HSE06": {"net_spin_moment_mu_B": 1, "atoms": [{"atom": "Hf94", "bonds_angstrom": {"O150": 1.939, "O136": 1.977, "O128": 2.002, "O185": 2.161, "Se7": 3.232}, "iao_charge": 1.32, "iao_charge_in_the_clean_stack": 1.53}, {"atom": "Hf73", "bonds_angstrom": {"O185": 1.991, "O193": 2.027, "O173": 2.028, "O157": 2.06, "O197": 2.077}, "iao_charge": 1.38, "iao_charge_in_the_clean_stack": 1.49}, {"atom": "Hf87", "bonds_angstrom": {"O107": 1.921, "O110": 2.076, "O176": 2.105, "O161": 2.178, "O197": 2.238, "O157": 2.264}, "iao_charge": 1.42, "iao_charge_in_the_clean_stack": 1.54}, {"atom": "Hf80", "bonds_angstrom": {"O156": 1.979, "O167": 1.996, "O175": 2.039, "O143": 2.095, "O134": 2.21, "O163": 2.333}, "iao_charge": 1.55, "iao_charge_in_the_clean_stack": 1.56}, {"atom": "O194", "bonds_angstrom": {"Hf52": 2.035, "Hf86": 2.085, "Hf63": 2.183, "Hf64": 2.785}, "bond_angles_degrees": [81.5, 84.0, 101.1, 108.1, 109.9, 142.0], "iao_charge": -0.77, "iao_charge_in_the_clean_stack": -0.79}], "distances_across_the_defect_angstrom": {"Hf73–Hf87": 3.25, "Hf94–Hf73": 3.48, "Hf94–Hf87": 4.59}, "new_bonds_angstrom": {"Hf64–O194": 2.78}, "broken_bonds_angstrom": {"Hf80–O194": 3.01}, "largest_move_of_a_host_atom_angstrom": {"within 5 Å": 0.28, "beyond": 0.36}, "hirshfeld_spins": {"Hf94": 0.35, "Hf73": 0.22, "Hf87": 0.15}, "hyperfine_couplings_MHz": [{"atom": "Hf94", "isotope": "Hf-177", "isotropic": 240.8, "principal_values": [224.7, 230.0, 267.8]}, {"atom": "Se18", "isotope": "Se-77", "isotropic": 134.9, "principal_values": [130.7, 134.8, 139.3]}, {"atom": "Hf73", "isotope": "Hf-177", "isotropic": 63.5, "principal_values": [54.1, 55.7, 80.7]}, {"atom": "Hf87", "isotope": "Hf-177", "isotropic": 44.0, "principal_values": [39.7, 40.3, 52.1]}], "localised_orbitals": [{"eV": 0.46, "spin": "up", "filling": 1.0, "share_on_the_near_atoms": 0.88, "largest_shares": {"Hf94": 0.29, "Hf73": 0.16, "Hf87": 0.1, "O185": 0.09}}], "included_correction_for_periodic_images_eV": 0.05, "near_atoms_angstrom": {"Hf73": [-0.2, -1.58, 1.45], "Hf94": [-2.21, 0.45], "O185": [-1.89, -1.47, 0.41], "O157": [0.35, 0.16, 2.4], "Hf87": [2.09, 0.69, 1.05], "O197": [1.88, -1.52, 1.3], "O176": [0.84, 2.38, 1.1], "O136": [-2.13, 1.54, 1.11], "Hf58": [-0.71, 2.02, 2.49], "O107": [3.04, 1.11, -0.56], "Se18": [0.64, -0.67, -3.56], "O150": [-2.7, 2.18, -1.26], "O193": [0.13, -3.58, 1.39], "O128": [-4.02, -0.26], "O173": [-0.88, -2.27, 3.23], "O152": [-1.66, 0.53, 3.78], "O110": [3.82, -0.06, 1.91], "O161": [3.33, 2.26, 1.9], "Se7": [-2.64, -0.65, -3.55], "Hf63": [-3.0, 3.41, 0.28], "O143": [-4.8, 2.51, 0.76], "Hf64": [-1.19, -5.3, 1.01], "O163": [-4.77, 0.8, 2.67], "O194": [-3.64, 4.97, 1.66], "Hf52": [-2.71, 4.73, 3.45], "O134": [6.04, 1.56, 1.79], "O156": [-4.21, 3.41, 3.88], "Hf80": [-5.66, 2.96, 2.62], "Hf86": [-4.96, -5.2, 0.65], "O167": [6.06, 2.84, 3.96], "O175": [-6.16, 4.89, 2.17]}}, "change of HSE06's formation energy in a cell of twice the area, eV": -0.04}, {"charge": "0", "formation_energy_eV": {"HSE06": 6.7, "HISS": 6.89, "r²SCAN": 6.86}, "in_HSE06": {"net_spin_moment_mu_B": 0, "atoms": [{"atom": "Hf94", "bonds_angstrom": {"O150": 1.961, "O136": 1.979, "O128": 2.048, "O185": 2.177}, "bond_angles_degrees": [71.2, 79.3, 98.5, 100.2, 107.4, 169.6], "iao_charge": 1.24, "iao_charge_in_the_clean_stack": 1.53}, {"atom": "Hf73", "bonds_angstrom": {"O185": 2.015, "O197": 2.06, "O193": 2.065, "O173": 2.081, "O157": 2.105}, "iao_charge": 1.22, "iao_charge_in_the_clean_stack": 1.49}, {"atom": "Hf87", "bonds_angstrom": {"O107": 1.911, "O176": 2.088, "O110": 2.113, "O197": 2.227, "O161": 2.278, "O157": 2.415}, "iao_charge": 1.35, "iao_charge_in_the_clean_stack": 1.54}, {"atom": "Hf65", "bonds_angstrom": {"O190": 1.92, "O144": 2.03, "O125": 2.075, "O187": 2.096, "O177": 2.137, "O183": 2.497}, "iao_charge": 1.55, "iao_charge_in_the_clean_stack": 1.55}, {"atom": "O178", "bonds_angstrom": {"Hf95": 2.141, "Hf62": 2.188, "Hf67": 2.192}, "bond_angles_degrees": [91.6, 99.5, 165.7], "iao_charge": -0.83, "iao_charge_in_the_clean_stack": -0.86}], "distances_across_the_defect_angstrom": {"Hf73–Hf87": 3.17, "Hf94–Hf73": 3.25, "Hf94–Hf87": 4.32}, "broken_bonds_angstrom": {"Hf65–O178": 2.93}, "largest_move_of_a_host_atom_angstrom": {"within 5 Å": 0.13, "beyond": 0.22}, "localised_orbitals": [{"eV": 0.9, "spin": "both", "filling": 1.0, "share_on_the_near_atoms": 0.91, "largest_shares": {"Hf94": 0.27, "Hf73": 0.21, "Hf87": 0.13, "O185": 0.06}}], "included_correction_for_periodic_images_eV": 0.0, "near_atoms_angstrom": {"Hf73": [-0.15, -1.53, 1.45], "Hf94": [0.41, -0.29], "Hf87": [2.05, 0.69, 0.93], "O185": [-1.91, -1.61, 0.48], "O157": [0.48, 0.08, 2.66], "O197": [1.9, -1.51, 1.23], "O176": [0.85, 2.39, 1.14], "O136": [-2.19, 1.63, 1.26], "Hf58": [-0.62, 1.9, 2.53], "O107": [3.05, 1.17, -0.63], "O150": [-2.5, 2.11, -1.19], "Se18": [0.64, -0.66, -3.57], "O193": [0.17, -3.57, 1.4], "O128": [-3.96, -0.41, -0.16], "O173": [-0.89, 3.24], "O152": [-1.66, 0.51, 3.8], "O110": [3.85, -0.02, 1.79], "O161": [3.37, 2.3, 1.87], "O177": [1.59, 8.6], "O183": [3.97, -2.57, 7.68], "O144": [2.23, -4.48, 7.54], "Hf62": [5.6, -3.43, 6.67], "Hf65": [2.66, -3.82, 9.41], "O187": [3.63, -2.18, -9.83], "O178": [5.13, -4.89, 8.23], "O125": [0.84, -4.39, -9.93], "Hf67": [4.43, 4.81, 9.38], "O190": [3.36, -5.31, -9.73], "Hf95": [-6.26, -4.79, 9.37]}}, "change of HSE06's formation energy in a cell of twice the area, eV": -0.01}], "to_add_to_HSE06's_formation_energies_eV": {"with O from amorphous HfO₂ that is in equilibrium with the element Hf": -5.25}, "agreement_of_the_functionals": {"formation_energies_of_one_sign": "3 of 3"}, "run_times": ["r²SCAN relaxation in our DFT code, 11 runs (209 to 210 atoms): 117 to 1,653 s each on 16 vCPUs (AMD EPYC, AMD EPYC 9755, Intel Xeon).", "search of the defect's forms with the learned potential PET-MAD, 2 runs (209 atoms): 155 to 274 s each on 16 vCPUs (AMD EPYC).", "r²SCAN single point with a search for lower states in our DFT code, 4 runs (209 to 210 atoms): 329 to 674 s each on 32 vCPUs (AMD EPYC, Intel Xeon).", "r²SCAN rough single points on the proposed forms in our DFT code, 2 runs (209 atoms): 199 to 246 s each on 16 vCPUs (Intel Xeon 6975P-C).", "relaxations with a learned potential, and not DFT, 6 runs (209 atoms): 3 to 19 s each on one shared H100.", "r²SCAN relaxation in our DFT code, 2 runs (209 to 210 atoms): 23 to 32 s each on one H100.", "r²SCAN single point with a search for lower states in our DFT code (209 atoms): 33 s on one H100.", "HSE06 relaxation in our DFT code, 2 runs (210 to 420 atoms): 37 to 58 s each on one H200.", "HSE06 single point with a search for lower states in our DFT code (210 atoms): 66 s on one H200.", "HSE06 relaxation in our DFT code, 3 runs (209 atoms): 27 to 60 s each on one H100.", "HSE06 single point with a search for lower states in our DFT code, 3 runs (209 atoms): 64 to 75 s each on one H100.", "HISS single point with a search for lower states in our DFT code, 3 runs (209 atoms): 83 to 99 s each on one H100.", "HISS single point with a search for lower states in our DFT code (210 atoms): 122 s on one H200.", "TASK single point with a search for lower states in our DFT code, 3 runs (209 atoms): 24 to 40 s each on one H100.", "TASK single point with a search for lower states in our DFT code (210 atoms): 364 s on 32 vCPUs (AMD EPYC).", "HSE06 single point with a search for lower states in our DFT code, 2 runs (209 atoms): 1,329 to 2,888 s each on 32 vCPUs (Intel Xeon).", "HSE06 relaxation in our DFT code, 3 runs (419 atoms): 1,998 to 5,092 s each on 60 vCPUs (AMD EPYC, Intel Xeon)."]}